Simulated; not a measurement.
{"material": "R-3m HgIn(01-12) on Pm-3m ZrRu(100)", "family": "joints between two conductors", "design": {"substrate": "ZrRu", "film": "HgIn", "fit": 1}, "method": "One abrupt interface between two stoichiometric slabs in vacuum, at 0 K, with the film strained to the substrate. Indices are on the axes of each space group's standard setting. Each crystal was relaxed beforehand in r²SCAN+rVV10 in VASP. The learned potential PET-MAD ranked its faces and endings, and with D3 chose the arrangement, and but for magnetic metals and some other magnets set the film's thinning and inner displacements and each slab's far face, which DFT holds as they are. r²SCAN+rVV10 in our DFT code (PAW, 480 eV, dipole correction) relaxed up to 6 Å on each side of the interface, and the same atoms of each slab alone, for up to three pairs of endings. The values are those of the pair with the highest work of separation less the cost of its two cuts, which is the potential's less what the bare slabs gain in DFT.", "check_against_measurements": {"summary": "The works were compared with published values for 30 pairs. The 6 pairs of solid elements, whose values rest on estimated surface energies, were 0.27 J/m² off (root mean square), but the 24 of a metal on a carbide, nitride or boride, mostly measured as liquid drops and then raised by 28% (the median by which the solid metals' calculated surface energies exceed their liquids' measured surface tensions), were 1.3 J/m² too high on average, and their differences hardly beat predicting none (1.15 against 1.26 J/m²). The work functions of 41 faces, nearly all of elements, were 0.31 eV off, and 0.11 eV too low on average. Works between other compounds, and the distance, are unchecked. About a fifth of the library was added after this comparison: most of its magnets, ordered alloys and semimetals, every crystal of over 24 atoms, and those with Pr, Nd or a noble gas.", "properties": {"work of separation": {"bar": "missed, with an error in a change of 1.18 J/m², against a bar of 0.45 and 1.44 for predicting no change", "least_change_taken_as_resolved": "1.45 J/m²"}, "contact potential": {"bar": "missed, with an error in a change of 0.41 eV, against a bar of 0.30 and 0.82 for predicting no change", "least_change_taken_as_resolved": "0.45 eV"}}}, "warnings": ["Nothing tests how far the two crystals would react in time, or whether this interface could be grown. Other faces, endings or oxygen contents can give very different values."], "caution": "Some of these results are doubtful; see the notes after them.", "substrate": {"formula": "ZrRu", "space_group": "Pm-3m", "lattice_lengths_A": [3.254, 3.254, 3.254], "face": "(100)", "cells_in_the_ending": 1, "outer_planes_before_relaxing": "Ru, Zr at 1.6 Å", "on_the_relaxed_bare_face": "each element's outermost atom lies at a depth of 0.0 Å for Ru and 1.3 Å for Zr", "bare_work_function_eV": 4.02}, "film": {"formula": "HgIn", "space_group": "R-3m", "lattice_lengths_A": [3.67, 3.67, 12.975], "face": "(01-12)", "cells_in_the_ending": 1, "outer_planes_before_relaxing": "HgIn, HgIn at 2.9 Å", "on_the_relaxed_bare_face": "each element's outermost atom lies at a depth of 0.0 Å for Hg and 0.2 Å for In", "note": "The lattice lengths are the unstrained crystal's, and the bare levels the strained film's.", "bare_work_function_eV": 3.97}, "fit": "6 cells of HgIn(01-12) on 10 of ZrRu(100), with [2-1-10] along [012], in 105.9 Å² and 140 atoms; the film is strained by +0.7% and −0.9% in the plane and +0.3% along its normal", "values": {"work_of_separation_J_per_m2": 3.1, "shortest_distance_across_A": 2.73, "contact_potential_eV": -0.04}, "standard_errors": {}, "definitions": {"work_of_separation_J_per_m2": "The energy to part the interface into two relaxed slabs, with the film still strained.", "shortest_distance_across_A": "The shortest distance between an atom of the substrate and one of the film.", "contact_potential_eV": "The film's work function less the substrate's, on the bare faces that join."}, "search": ["the learned potential PET-MAD, with D3's dispersion, relaxed 32 placings of 2 pairs of endings, and has a work of separation of 3.29 J/m² for this one", "ZrRu ends, before relaxing and in one cell of its face, in Ru, Zr at 1.6 Å", "HgIn ends, before relaxing and in one cell of its face, in HgIn, HgIn at 2.9 Å"], "other_endings": ["in the same DFT with ZrRu ending in Zr, Ru at 1.6 Å, which ranks 0.48 J/m² behind: contact potential −0.25 eV and work of separation 2.53 J/m², with a bare work function of 4.22 eV for ZrRu and Hg–Zr nearest across (its joined cell's furthest atom, of In, moved 2.01 Å; less sure, for a rearranged joined cell and a slab that may have changed form)"], "bonding": "shortest distance across 2.73 Å (In–Ru, the film's atom first); contacts within 1.17 times their covalent radii and 0.7 Å of both atoms' shortest: In–Ru 22.7 per nm² at 2.73–2.95 Å, Hg–Ru 16.1 per nm² at 2.79–3.21 Å, In–Zr 5.7 per nm² at 3.08–3.19 Å, Hg–Zr 3.8 per nm² at 3.20–3.23 Å", "structure": {"cell_A": [[3.254, 6.508, 0.0], [-13.016, 6.508, 0.0], [0.0, 0.0, 38.4]], "symbols": "Zr Ru Zr Ru Zr Ru Zr Ru Zr Ru Zr Ru Zr Ru Zr Ru Zr Ru Zr Ru Zr Ru Zr Ru Zr Ru Zr Ru Zr Ru Zr Ru Zr Ru Zr Ru Zr Ru Zr Ru Zr Ru Zr Ru Zr Ru Zr Ru Zr Ru Zr Ru Zr Ru Zr Ru Zr Ru Zr Ru Zr Ru Zr Ru Zr Ru Zr Ru Zr Ru Zr Ru Zr Ru Zr Ru Zr Ru Zr Ru Hg In Hg In Hg In Hg In Hg In Hg In Hg In Hg In Hg In Hg In Hg In Hg In Hg In Hg In Hg In Hg In Hg In Hg In Hg In Hg In Hg In Hg In Hg In Hg In Hg In Hg In Hg In Hg In Hg In Hg In", "substrate_atoms": 80, "positions_from_the_learned_potential_A": [[-9.76, 6.51, 6.86], [-8.14, 8.13, 8.41], [-9.76, 6.51, 10.1], [-8.14, 8.14, 11.73], [-9.77, 6.51, 13.38], [-8.14, 8.14, 14.98], [-9.77, 6.52, 16.66], [-8.14, 8.13, 18.23], [-9.76, 9.76, 6.86], [-8.14, 11.39, 8.41], [-9.76, 9.77, 10.1], [-8.14, 11.39, 11.73], [-9.76, 9.77, 13.39], [-8.14, 11.39, 14.97], [-9.77, 9.77, 16.71], [-8.14, 11.4, 18.13], [-6.51, 3.26, 6.86], [-4.88, 4.88, 8.41], [-6.5, 3.26, 10.1], [-4.88, 4.88, 11.73], [-6.51, 3.26, 13.37], [-4.88, 4.89, 14.95], [-6.5, 3.26, 16.63], [-4.89, 4.87, 18.09], [-6.51, 6.51, 6.86], [-4.88, 8.13, 8.41], [-6.5, 6.51, 10.1], [-4.88, 8.14, 11.73], [-6.51, 6.51, 13.38], [-4.88, 8.14, 14.96], [-6.52, 6.52, 16.66], [-4.87, 8.16, 18.14], [-6.51, 9.76, 6.86], [-8.14, 4.88, 8.41], [-6.5, 9.77, 10.1], [-8.14, 4.88, 11.73], [-6.51, 9.77, 13.38], [-8.14, 4.89, 14.97], [-6.51, 9.77, 16.65], [-8.12, 4.9, 18.23], [-3.25, 3.26, 6.86], [-1.63, 4.88, 8.41], [-3.25, 3.26, 10.1], [-1.63, 4.88, 11.73], [-3.25, 3.26, 13.38], [-1.63, 4.88, 14.95], [-3.25, 3.25, 16.67], [-1.6, 4.88, 18.11], [-3.25, 6.51, 6.86], [-1.63, 8.13, 8.41], [-3.25, 6.51, 10.1], [-1.63, 8.14, 11.73], [-3.25, 6.51, 13.38], [-1.63, 8.14, 14.95], [-3.25, 6.51, 16.67], [-1.62, 8.12, 18.09], [-0.0, 0.0, 6.86], [-11.39, 8.13, 8.41], [-13.01, 6.51, 10.1], [-11.39, 8.14, 11.73], [-9.76, 13.02, 13.39], [-11.39, 8.14, 14.96], [-0.01, 0.01, 16.69], [-11.42, 8.15, 18.11], [-0.0, 3.26, 6.86], [1.63, 4.88, 8.41], [0.0, 3.26, 10.1], [1.63, 4.88, 11.73], [0.0, 3.25, 13.37], [1.63, 4.88, 14.95], [-0.01, 3.26, 16.63], [1.58, 4.9, 18.11], [-0.0, 6.51, 6.86], [-1.63, 1.63, 8.41], [0.0, 6.51, 10.1], [-1.63, 1.63, 11.73], [0.0, 6.51, 13.37], [-1.63, 1.63, 14.95], [-0.01, 6.51, 16.63], [-1.64, 1.63, 18.11], [-2.49, 8.72, 31.54], [-7.1, 4.92, 31.22], [-8.43, 5.6, 28.57], [-3.8, 9.38, 28.49], [-4.74, 9.88, 25.72], [-5.01, 3.91, 25.72], [-5.21, 3.93, 22.69], [-6.16, 9.66, 23.21], [-8.07, 4.89, 21.5], [-6.34, 6.5, 19.75], [1.85, 6.55, 31.54], [-2.76, 2.76, 31.22], [-4.1, 3.43, 28.57], [0.54, 7.22, 28.49], [-0.4, 7.71, 25.72], [-0.67, 1.74, 25.72], [-1.55, 3.08, 22.33], [-0.63, 7.92, 22.76], [-3.28, 3.24, 19.84], [-0.01, 3.25, 19.75], [-6.83, 10.89, 31.54], [-11.44, 7.09, 31.22], [0.24, 1.26, 28.57], [-8.13, 11.55, 28.49], [-9.08, 12.05, 25.72], [-9.35, 6.08, 25.72], [-10.1, 6.58, 22.95], [-0.39, 0.45, 22.83], [3.2, 6.53, 19.91], [-9.94, 6.56, 19.77], [-4.12, 5.47, 31.54], [-5.47, 8.18, 31.22], [-6.81, 8.85, 28.57], [-5.42, 6.13, 28.49], [-6.37, 6.63, 25.72], [-3.39, 7.17, 25.72], [-3.77, 8.17, 22.2], [-6.14, 6.62, 22.92], [-8.18, 8.29, 21.51], [-3.14, 9.69, 19.72], [0.22, 3.3, 31.54], [-1.13, 6.01, 31.22], [-2.47, 6.68, 28.57], [-1.08, 3.96, 28.49], [-2.03, 4.46, 25.72], [0.95, 5.0, 25.72], [0.44, 5.3, 22.66], [-2.79, 5.59, 23.04], [-3.2, 6.39, 19.87], [-0.02, 6.53, 19.79], [-8.46, 7.64, 31.54], [-9.81, 10.35, 31.22], [1.87, 4.51, 28.57], [-9.76, 8.3, 28.49], [-10.71, 8.79, 25.72], [-7.72, 9.34, 25.72], [-8.9, 10.86, 22.88], [-11.35, 9.22, 22.77], [-9.93, 9.93, 19.88], [-6.51, 9.8, 19.7]], "relaxed_positions_A": [[-9.76, 6.51, 6.86], [-8.14, 8.13, 8.41], [-9.76, 6.51, 10.1], [-8.14, 8.14, 11.73], [-9.76, 6.51, 13.36], [-8.13, 8.14, 14.95], [-9.76, 6.52, 16.64], [-8.14, 8.13, 18.15], [-9.76, 9.76, 6.86], [-8.14, 11.39, 8.41], [-9.76, 9.77, 10.1], [-8.14, 11.39, 11.73], [-9.76, 9.76, 13.37], [-8.13, 11.4, 14.94], [-9.76, 9.77, 16.67], [-8.12, 11.4, 18.08], [-6.51, 3.26, 6.86], [-4.88, 4.88, 8.41], [-6.5, 3.26, 10.1], [-4.88, 4.88, 11.73], [-6.51, 3.26, 13.36], [-4.88, 4.89, 14.93], [-6.5, 3.27, 16.62], [-4.88, 4.87, 18.06], [-6.51, 6.51, 6.86], [-4.88, 8.13, 8.41], [-6.5, 6.51, 10.1], [-4.88, 8.14, 11.73], [-6.51, 6.51, 13.36], [-4.88, 8.14, 14.94], [-6.51, 6.52, 16.63], [-4.86, 8.17, 18.09], [-6.51, 9.76, 6.86], [-8.14, 4.88, 8.41], [-6.5, 9.77, 10.1], [-8.14, 4.88, 11.73], [-6.51, 9.76, 13.36], [-8.13, 4.89, 14.95], [-6.5, 9.77, 16.63], [-8.11, 4.9, 18.18], [-3.25, 3.26, 6.86], [-1.63, 4.88, 8.41], [-3.25, 3.26, 10.1], [-1.63, 4.88, 11.73], [-3.26, 3.26, 13.36], [-1.63, 4.89, 14.93], [-3.24, 3.25, 16.65], [-1.6, 4.88, 18.07], [-3.25, 6.51, 6.86], [-1.63, 8.13, 8.41], [-3.25, 6.51, 10.1], [-1.63, 8.14, 11.73], [-3.26, 6.51, 13.37], [-1.63, 8.14, 14.93], [-3.25, 6.51, 16.65], [-1.59, 8.12, 18.06], [-0.0, 0.0, 6.86], [-11.39, 8.13, 8.41], [-13.01, 6.51, 10.1], [-11.39, 8.14, 11.73], [-9.76, 13.02, 13.37], [-11.38, 8.14, 14.94], [-0.01, 0.01, 16.66], [-11.41, 8.16, 18.07], [-0.0, 3.26, 6.86], [1.63, 4.88, 8.41], [0.0, 3.26, 10.1], [1.63, 4.88, 11.73], [0.0, 3.25, 13.35], [1.63, 4.88, 14.93], [-0.0, 3.27, 16.61], [1.58, 4.9, 18.07], [-0.0, 6.51, 6.86], [-1.63, 1.63, 8.41], [0.0, 6.51, 10.1], [-1.63, 1.63, 11.73], [0.0, 6.51, 13.35], [-1.63, 1.63, 14.93], [0.0, 6.51, 16.61], [-1.63, 1.64, 18.08], [-2.53, 8.7, 31.52], [-7.13, 4.91, 31.2], [-8.47, 5.58, 28.55], [-3.83, 9.37, 28.47], [-4.78, 9.86, 25.7], [-5.05, 3.89, 25.7], [-5.25, 3.93, 22.69], [-6.16, 9.78, 23.18], [-8.02, 4.91, 21.4], [-6.32, 6.54, 19.72], [1.81, 6.53, 31.52], [-2.8, 2.74, 31.2], [-4.13, 3.41, 28.55], [0.51, 7.2, 28.47], [-0.44, 7.69, 25.7], [-0.71, 1.72, 25.7], [-1.53, 3.02, 22.41], [-0.64, 7.89, 22.75], [-3.25, 3.27, 19.87], [-0.0, 3.25, 19.77], [-6.87, 10.87, 31.52], [-11.47, 7.07, 31.2], [0.21, 1.24, 28.55], [-8.17, 11.54, 28.47], [-9.12, 12.03, 25.7], [-9.39, 6.06, 25.7], [-10.18, 6.43, 22.92], [-0.41, 0.36, 22.83], [3.21, 6.53, 19.9], [-9.95, 6.57, 19.76], [-4.15, 5.45, 31.52], [-5.51, 8.16, 31.2], [-6.84, 8.83, 28.55], [-5.46, 6.11, 28.47], [-6.4, 6.61, 25.7], [-3.42, 7.15, 25.7], [-3.79, 8.18, 22.28], [-6.19, 6.65, 22.93], [-8.22, 8.26, 21.55], [-3.11, 9.65, 19.74], [0.18, 3.28, 31.52], [-1.17, 5.99, 31.2], [-2.5, 6.66, 28.55], [-1.12, 3.94, 28.47], [-2.07, 4.44, 25.7], [0.92, 4.98, 25.7], [0.42, 5.22, 22.62], [-2.82, 5.54, 22.99], [-3.2, 6.41, 19.88], [-0.01, 6.53, 19.8], [-8.49, 7.62, 31.52], [-9.85, 10.33, 31.2], [1.83, 4.49, 28.55], [-9.8, 8.28, 28.47], [-10.74, 8.78, 25.7], [-7.76, 9.32, 25.7], [-8.96, 10.78, 22.92], [-11.31, 9.12, 22.77], [-9.89, 9.94, 19.87], [-6.53, 9.79, 19.71]], "largest_force_eV_per_A": 0.024}, "notes_on_the_results": {"warnings": ["The joined cell has rearranged, moving an atom of In in HgIn by 3.1 Å, and another search could end elsewhere.", "In the joined cell, through much of the slab of HgIn, some distances between neighbours have changed by about 0.6 Å beyond any strain, so it may no longer have the structure that is named."]}, "run_times": ["structure search with the learned potential PET-MAD and D3 (140 atoms): 275 s on 16 vCPUs (AMD EPYC).", "r²SCAN+rVV10 relaxation of a slab in our DFT code, 5 runs (60 to 140 atoms): 71 to 468 s each on 16 vCPUs (AMD EPYC).", "r²SCAN+rVV10 single point of a slab in our DFT code, 2 runs (140 atoms): 152 to 248 s each on 60 vCPUs (AMD EPYC, Intel Xeon).", "r²SCAN+rVV10 single point of a slab in our DFT code, 3 runs (60 to 80 atoms): 38 to 132 s each on 16 vCPUs (AMD EPYC, Intel Xeon)."]}